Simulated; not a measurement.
{"formula": "KCrP2Se5S2", "space_group": "C2", "property": "magnetic ground state among collinear orders", "method": {"name": "r²SCAN+rVV10", "program": "dft", "known_error": "On insulators without a U in our tests, it told rightly whether a magnet has a net moment or is an antiferromagnet in 124 of 135, missed measured ordered moments by 0.4 μB on average, and gave an order to 9 of 22 that really have none. Its competing phases and elements may have used any of our builds. Put on one zero, their energies agreed within 0.13 meV per atom in nine of ten, but about one magnetic run in fifty ended in another state."}, "notes": ["The moments are spins alone, and a site's is that within a sphere whose radius is about 0.4 of its atom's shortest bond.", "Without a U, the gap in r²SCAN+rVV10 of a compound with moments on an open d shell can be several times too narrow."], "caution": "Some of these results are doubtful; see the notes after them.", "values": {"magnetic_order": "antiferromagnetic", "kind_of_order_is_decided_in_this_method": true, "net_moment_μB_per_formula_unit": 0.0, "site_moments_μB": {"Cr": [2.76, -2.76]}, "list_of_orders": [{"order": "the ground state's order (spins opposed in none of the Cr–Cr pairs at 6.58 Å and all at 6.65 Å)", "energy_meV_per_magnetic_atom": -6.2}, {"order": "spins opposed in all of the Cr–Cr pairs at 6.58 Å and all at 6.65 Å", "energy_meV_per_magnetic_atom": -5.9}, {"order": "spins opposed in none of the Cr–Cr pairs at 6.58 Å and half at 6.65 Å", "energy_meV_per_magnetic_atom": -5.2}, {"order": "spins opposed in all of the Cr–Cr pairs at 6.58 Å and half at 6.65 Å", "energy_meV_per_magnetic_atom": -4.6}, {"order": "parallel spins", "energy_meV_per_magnetic_atom": 0}]}, "structure": {"cell": {"a": 8.902, "b": 9.87, "c": 6.584, "beta": 101.38}, "sites": [["K", "2a", 0, 0, 0], ["Cr", "2b", 0, 0.5028, 0.5], ["P", "4c", 0.2098, 0.8547, 0.5795], ["Se", "2b", 0, 0.9955, 0.5], ["Se", "4c", 0.1574, 0.6758, 0.7469], ["Se", "4c", 0.1864, 0.3256, 0.6913], ["S", "4c", 0.146, 0.4798, 0.2308]], "relaxed_in": "r²SCAN+rVV10", "starting_structure": "a calculated one from the Open Quantum Materials Database"}, "ground_state": {"method": "r²SCAN+rVV10", "program": "dft", "energy_above_hull_meV_per_atom": 3}, "notes_on_the_results": {"notes": ["By their coarse meshes of k-points, the list's energies can be several meV off.", "The crystal's relaxation moved far from the starting structure.", "Spins are parallel out to 6.58 Å, and opposed in all of the Cr–Cr pairs at 6.65 Å and in all at 8.71 Å. The spins form alternating (010) layers, 4.9 Å apart. With its spins parallel, the net moment is 3.00 μB per formula unit, which counts the spin outside the spheres too.", "This is the lowest state found from seven collinear starts. The list's distances and energies, per Cr, are from rougher runs with fewer k-points, on the structure relaxed from parallel spins. With the full k-points, and relaxed only where that promised a gain, this state lies 6.4 meV per Cr below parallel spins. Relaxing this order promised next to no gain, so its structure is the one to which the parallel start relaxed. The list leaves out further states, from 0.0 up."]}}